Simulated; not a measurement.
{"material": "amorphous P₁₁Ge₆Te₈₃", "family": "selector and phase-change alloys", "design": {"base": "Te", "second": "Ge", "second_percent": 6, "third": "P", "third_percent": 11, "fourth": null, "fourth_percent": 0}, "nominal_atomic_percent": {"Ge": 6.0, "P": 11.0, "Te": 83.0}, "method": "One cell of this glass, which learned potentials quenched from the melt and DFT then relaxed. One cell's values scatter about the glass's. The melts were cooled under a load, which was chosen to bring six trial glasses near their measured densities. So fast a quench leaves more disorder than a real glass has, and the composition may really crystallise or unmix. VASP then calculated the cells in r²SCAN+rVV10 at one k-point, without spin. A cell counts as relaxed if no force is over 0.15 eV/Å. A learned potential proposes how the ions follow a strain or a field, and directions in which it slides are pinned. That can leave one cell's modulus a fifth too high. The moduli are Voigt's averages, an upper bound. Neighbours are counted within 0.4 Å of the sum of their covalent radii but not across four-membered rings, and their means are over the atoms. The mean bond length averages each kind of bond's median. The formation energy is from the elements' crystals and molecules, whose runs had their own cutoff and k-meshes, with no correction. The electrons' responses are plain r²SCAN's. The spectrum is of independent electrons on a finer mesh, with the empty bands raised by HSE06's shift. Tauc's line is fitted where α is 100,000 to 400,000 per cm. The index is at 1550 nm, from that spectrum alone. The index leaves out the defects' absorption, below the Tauc gap or under 0.25 eV in r²SCAN. A nearly gapless cell's index can be a fifth from the others'.", "check_against_measurements": {"summary": "Against measurements on chalcogenide films and glasses, this method's mean error, and its root-mean-square error in a change, were: density 3% low and 4% (32 cases, and 1 with no value); Young's modulus 14% low and 20% (32 cases); index 7% high and 11% (18 cases); dielectric constant κ 4% high and 24% (8 cases, and 2 with no value); Tauc gap 22% low and 29% (27 cases). Over amorphous materials of all sorts, they were 1% high and 2% for 50 bond lengths, and 1% high and 13% for 53 coordination numbers. Between like materials the Tauc gap did no better than predicting no change. There were too few cases to judge dielectric constant κ. No formation energy or thermal conductivity was compared.", "properties": {"density": {"bar": "met", "least_change_taken_as_resolved": "10%"}, "Young's modulus": {"bar": "missed, with an error in a change of 20%, against a bar of 13% and 44% for predicting no change", "least_change_taken_as_resolved": "22%"}, "refractive index": {"bar": "missed, with an error in a change of 11%, against a bar of 3.5% and 22% for predicting no change", "least_change_taken_as_resolved": "13%"}, "mean bond length": {"bar": "missed, with an error in a change of 2.7% among films, against a bar of 2% and 22% for predicting no change", "least_change_taken_as_resolved": "4%"}, "mean coordination number": {"bar": "missed, with an error in a change of 13% (15% among films), against a bar of 10% and 69% for predicting no change", "least_change_taken_as_resolved": "17%"}}, "failed": {"Tauc gap, between like materials": "an error in a change of 29%, against a bar of 9% and 24% for predicting no change"}}, "atoms_in_the_cell": {"Ge": 6, "P": 10, "Te": 81}, "density_g_per_cm3": 5.438, "youngs_modulus_gpa": 21.129, "mean_coordination": 2.371, "mean_bond_length_angstrom": 2.724, "formation_energy_ev_per_atom": 0.12, "bulk_modulus_gpa": 15.086, "shear_modulus_gpa": 8.341, "failures": [], "structure_from_the_learned_potential": {"cubic_cell_side_angstrom": 14.914, "positions_angstrom": {"Ge": [[7.231, 11.884, 11.017], [2.52, 4.126, 8.217], [9.822, 2.531, 9.668], [11.293, 3.261, 6.278], [9.896, 14.54, 7.138], [1.331, 1.941, 1.174]], "P": [[1.458, 7.57, 11.432], [3.439, 7.979, 8.605], [3.603, 7.475, 10.799], [1.908, 14.621, 0.963], [0.076, 14.077, 2.109], [1.225, 13.394, 3.894], [3.881, 9.169, 13.44], [4.14, 9.583, 11.261], [1.736, 8.54, 13.421], [0.887, 10.5, 12.823]], "Te": [[10.953, 1.388, 13.21], [2.084, 10.67, 1.578], [0.823, 2.464, 9.336], [14.269, 8.52, 2.408], [13.548, 4.574, 6.273], [8.289, 6.724, 14.505], [3.358, 14.472, 3.081], [6.962, 4.384, 5.629], [11.998, 1.074, 7.588], [10.938, 10.505, 3.134], [11.141, 1.46, 2.34], [13.123, 9.074, 7.265], [1.002, 13.423, 7.606], [11.09, 8.226, 5.529], [5.411, 6.784, 7.69], [11.805, 12.871, 4.196], [13.567, 12.282, 9.873], [1.928, 5.876, 1.776], [4.746, 6.708, 13.367], [7.067, 0.931, 1.488], [2.01, 10.816, 10.585], [7.674, 0.601, 8.125], [7.597, 10.016, 12.837], [10.576, 7.293, 1.087], [3.425, 3.447, 0.691], [5.207, 13.433, 11.573], [11.672, 9.24, 14.283], [13.296, 8.581, 10.875], [2.891, 0.473, 8.372], [9.209, 8.596, 8.919], [7.268, 3.696, 1.642], [9.397, 13.38, 11.066], [0.86, 5.239, 12.273], [13.193, 14.874, 10.785], [14.362, 10.942, 5.605], [10.391, 12.15, 8.04], [9.271, 14.104, 4.614], [5.592, 8.661, 5.539], [14.882, 14.631, 13.082], [14.464, 2.331, 14.231], [0.046, 0.054, 5.47], [0.222, 2.593, 3.402], [7.84, 6.778, 4.576], [14.25, 11.858, 1.177], [5.046, 1.632, 10.8], [2.609, 3.365, 5.67], [4.663, 13.052, 8.605], [7.817, 9.636, 2.572], [4.99, 9.456, 1.913], [5.179, 3.733, 3.583], [4.955, 12.983, 5.686], [8.562, 14.329, 13.648], [1.432, 6.573, 7.949], [1.93, 6.045, 4.884], [12.05, 3.202, 11.184], [6.41, 12.534, 14.621], [6.411, 2.789, 12.934], [2.649, 11.849, 13.999], [10.051, 5.365, 12.728], [6.59, 10.632, 8.749], [11.468, 6.942, 9.357], [6.47, 0.627, 5.648], [12.35, 13.325, 14.51], [3.403, 10.385, 6.356], [9.838, 3.183, 4.074], [4.807, 0.965, 14.746], [1.43, 9.281, 4.494], [11.67, 10.752, 11.394], [10.532, 3.3, 0.243], [7.077, 12.301, 2.427], [7.537, 7.906, 10.989], [14.167, 4.746, 1.292], [8.09, 4.329, 11.035], [4.951, 6.78, 1.357], [9.712, 4.561, 7.893], [13.728, 4.565, 9.079], [8.042, 11.755, 6.579], [13.651, 6.262, 13.77], [4.466, 4.378, 9.943], [10.314, 11.494, 0.44], [12.666, 6.722, 3.694]]}}, "structure_relaxed_by_dft": {"cubic_cell_side_angstrom": 15.013, "positions_angstrom": {"Ge": [[7.359, 11.881, 11.082], [3.034, 3.74, 7.951], [9.959, 2.489, 9.812], [11.36, 3.49, 6.428], [9.823, 14.882, 7.116], [1.217, 2.032, 1.299]], "P": [[1.596, 7.556, 11.444], [3.267, 7.846, 8.505], [3.662, 7.502, 10.672], [1.573, 14.759, 0.986], [14.921, 14.191, 2.35], [1.225, 13.433, 3.974], [4.128, 9.225, 13.318], [4.264, 9.585, 11.116], [1.999, 8.524, 13.416], [1.014, 10.416, 12.812]], "Te": [[11.042, 1.175, 13.486], [1.7, 10.768, 1.473], [0.817, 2.342, 8.718], [13.996, 8.225, 2.763], [13.553, 4.919, 6.374], [8.579, 6.598, 14.613], [3.285, 14.441, 2.86], [7.451, 4.731, 5.569], [12.097, 1.151, 7.343], [10.623, 10.568, 3.15], [11.938, 1.725, 2.693], [13.081, 8.996, 7.453], [0.867, 13.009, 7.63], [10.817, 8.113, 5.841], [5.429, 6.972, 7.702], [11.527, 12.935, 4.274], [13.588, 12.132, 9.737], [1.973, 6.02, 1.433], [4.966, 6.814, 13.23], [6.983, 0.863, 1.988], [2.137, 10.836, 10.598], [7.644, 0.884, 8.203], [7.793, 9.991, 12.879], [10.639, 7.45, 1.23], [3.497, 3.265, 0.75], [5.284, 13.366, 11.591], [11.913, 9.346, 14.576], [13.439, 8.656, 11.085], [2.463, 14.873, 9.192], [9.441, 8.771, 9.071], [7.689, 3.599, 1.574], [9.485, 13.455, 11.162], [1.175, 5.171, 12.19], [13.384, 14.782, 10.532], [14.198, 10.931, 5.723], [10.372, 12.503, 8.093], [9.085, 14.368, 4.611], [5.502, 8.944, 5.654], [14.943, 14.754, 12.813], [14.593, 2.869, 14.471], [0.381, 0.011, 5.702], [0.033, 2.597, 3.632], [8.046, 7.305, 4.591], [14.193, 11.979, 1.385], [4.816, 1.802, 11.277], [2.579, 3.301, 4.714], [4.751, 13.124, 8.65], [7.503, 9.932, 2.726], [4.748, 9.393, 2.05], [5.666, 4.112, 3.51], [4.855, 13.302, 5.704], [8.621, 14.187, 13.854], [1.64, 6.099, 7.759], [2.012, 5.972, 4.274], [12.37, 3.084, 11.139], [6.354, 12.54, 14.528], [6.647, 2.609, 13.2], [2.541, 11.94, 14.088], [10.374, 5.132, 12.881], [6.818, 10.607, 8.779], [11.635, 6.969, 9.603], [6.303, 0.855, 5.781], [12.723, 14.097, 14.412], [3.288, 10.569, 6.307], [9.97, 3.329, 4.201], [4.918, 0.845, 0.105], [1.189, 9.296, 4.676], [11.752, 10.852, 11.609], [10.855, 3.131, 0.497], [7.365, 12.674, 2.124], [7.704, 7.895, 11.052], [14.186, 5.218, 0.986], [8.236, 4.197, 11.312], [5.138, 6.853, 1.142], [9.802, 4.63, 8.186], [13.991, 4.621, 9.366], [7.969, 12.061, 6.661], [13.737, 6.706, 13.443], [3.68, 4.308, 10.656], [10.45, 11.59, 0.519], [12.281, 6.494, 3.986]]}}, "run_times": ["melt and quench on a learned NEP in LAMMPS, and an anneal on PET-MAD-S 1.6, 6 runs (97 to 104 atoms): 768 to 902 s each on 4 vCPUs (AMD EPYC).", "r²SCAN+rVV10 relaxation in VASP, 6 runs (97 to 104 atoms): 1,211 to 4,427 s each on 16 vCPUs (AMD EPYC, Intel Xeon).", "a step, with no result, 4 runs: 92 to 190 s each on 16 vCPUs (AMD EPYC, Intel Xeon).", "r²SCAN+rVV10 elastic constants in VASP, 6 runs (97 to 104 atoms): 1,507 to 2,444 s each on 16 vCPUs (AMD EPYC, Intel Xeon).", "HSE06 levels in VASP, 4 runs (97 to 104 atoms): 173 to 297 s each on 16 vCPUs (AMD EPYC).", "r²SCAN optical spectrum in VASP, 4 runs (97 to 104 atoms): 536 to 1,038 s each on 16 vCPUs (AMD EPYC)."]}